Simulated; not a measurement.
{"formula": "K2Hg2CdSe4", "space_group": "C2/m", "property": "orbital make-up of the electronic states", "method": {"name": "r²SCAN+rVV10, with Löwdin's projections of the states", "program": "our DFT code", "known_error": "In our tests on 61 crystals, our DFT code and VASP agreed within 0.05 eV on a centre and 1 point on a share nine times in ten, but another choice of orbitals often changes a share by 10 to 60% of itself, and typically moves a centre by 0.1 eV, or by 0.3 for an early metal's d and 0.7 for a metal's p."}, "notes": ["Our DFT code projects the states on free atoms' orbitals, made orthogonal by Löwdin's method, and our own script averages over energy, so counts and shares are approximate.", "A shell's centre is the mean energy of the middle 80% of its filled states, over all its element's atoms, and its marks are the means around their 10% and 90% points. Its count includes its share of the bonds, so a formally empty shell has one too.", "In our tests against measurement (in arXiv:1505.05245 and arXiv:2007.11150), r²SCAN put the d states of Zn and Cd 1.6 to 3.2 eV too high.", "Energies are from the valence-band top, and states are counted down to −17 eV. A shell may have gaps between its marks, so its centre is a mean and needn't be a level. Weight in a distant band can pull a mark far out, and the centre too.", "The shares of the highest filled and the lowest empty state are means over any states that are degenerate with them. Those within 0.3 eV can differ, since a flatter band nearby can outweigh that state.", "These states are calculated without spin–orbit coupling, which would split Hg 5d and Se 4p.", "The remaining notes are on the crystal's structure and ground state.", "Without spin–orbit coupling, a narrow gap in r²SCAN+rVV10 of a compound of Sb, Te, Hg or Tl can be too wide as well as too narrow."], "caution": "Some of these results are doubtful; see the notes after them.", "values": {"filled_shells": {"K 3p": {"electrons_per_atom": 6.0, "centre_eV": -13.82, "lower_mark_eV": -13.9, "upper_mark_eV": -13.6}, "Hg 5d": {"electrons_per_atom": 10.0, "centre_eV": -6.69, "lower_mark_eV": -7.0, "upper_mark_eV": -5.7}, "Cd 4d": {"electrons_per_atom": 10.0, "centre_eV": -8.41, "lower_mark_eV": -8.5, "upper_mark_eV": -8.2}, "Se 4p": {"electrons_per_atom": 5.1, "centre_eV": -2.02, "lower_mark_eV": -5.1, "upper_mark_eV": -0.6}}, "shares_within_0.3_eV_of_the_valence_band_top_percent": {"Se 4p": 92, "Hg 5d": 4, "Cd 4d": 2, "the rest": 2}, "shares_within_0.3_eV_of_the_conduction_band_bottom_percent": {"Se 4p": 29, "Hg 5d": 1, "the rest": 70}, "shares_of_the_highest_filled_state_percent": {"Se 4p": 95, "Cd 4d": 2, "Hg 5d": 1, "the rest": 2}, "shares_of_the_lowest_empty_state_percent": {"Se 4p": 23, "Hg 5d": 1, "the rest": 77}}, "structure": {"cell": {"a": 16.705, "b": 4.133, "c": 7.605, "beta": 107.91}, "sites": [["K", "4i", 0.1229, 0, 0.5501], ["Hg", "4i", 0.3348, 0, 0.9955], ["Cd", "2a", 0, 0, 0], ["Se", "4i", 0.2206, 0, 0.2261], ["Se", "4i", 0.4852, 0, 0.2352]], "relaxed_in": "r²SCAN+rVV10", "starting_structure": "a calculated one from the Alexandria database"}, "ground_state": {"method": "r²SCAN+rVV10", "program": "our DFT code", "energy_above_hull_meV_per_atom": 45, "magnetic_order": "none"}, "notes_on_the_results": {"notes": ["The highest energy at which K 3p holds most of the states is −13.72 eV, and the next band begins 0.55 eV above that.", "The rest of the states lies in shells that aren't named, such as most elements' outer s, or in no orbital, as between the atoms. At the conduction-band bottom it is so large that the named shells are a poor description. Most metals' empty p shells aren't projected on, so their neighbours' counts and shares take in part of that weight."]}, "run_times": {"this_property": ["Our DFT code, r²SCAN+rVV10 single point with density of states (9 atoms, 144 k-points, 1,568-point k-mesh for the density of states): 36 s on 16 vCPUs (Intel Xeon)."]}}